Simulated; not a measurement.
{"formula": "TlAcO3", "space_group": "P2_1/m", "property": "band gap", "method": {"name": "HSE06, without phonons or spin–orbit coupling, but for the values that name the coupling", "program": "dft", "known_error": "In our tests on 150 semiconductors to which it gave 1 to 4 eV, HSE06 missed the measured gap by 0.3 eV on average, and was up to about 1 eV too narrow in ionic ones."}, "notes": ["HSE06's band edges were sought on its k-mesh, at points where the ground state's bands lie at or near their edges, and where its own levels pointed to a narrower gap. So a place that symmetry doesn't fix is usually taken from those bands, and is only rough.", "The change that spin–orbit coupling makes to the gap is from HSE06 made self-consistent with it.", "Coordinates of k are in the reciprocal axes of the conventional cell."], "caution": "The crystal's structure or ground state is in some doubt; see the notes after the results.", "structure": {"cell": {"a": 5.971, "b": 4.131, "c": 8.139, "beta": 103.44}, "sites": [["Tl", "2e", 0.1074, 0.25, 0.1626], ["Ac", "2e", 0.2852, 0.25, 0.6255], ["O", "2e", 0.0864, 0.25, 0.8955], ["O", "2e", 0.4392, 0.25, 0.3428], ["O", "2e", 0.9516, 0.25, 0.3771]], "relaxed_in": "r²SCAN", "starting_structure": "a calculated one from the Alexandria database"}, "values": {"band_gap_eV": 2.42, "gap_type": "indirect", "valence_top_at": "near k = (0.5, 0.36, 0)", "conduction_bottom_at": "Γ", "least_direct_gap_eV": 2.74, "least_direct_gap_at": "Γ", "band_gap_with_spin_orbit_eV": 2.39, "least_direct_gap_with_spin_orbit_eV": 2.73}, "ground_state": {"method": "r²SCAN", "program": "dft", "energy_above_hull_meV_per_atom": 31, "band_gap_eV": 1.55, "band_gap_with_spin_orbit_eV": 1.52, "magnetic_order": "none"}, "notes_on_the_results": {"notes": ["The remaining notes are on the crystal's structure and ground state.", "The crystal lies 31 meV per atom above another structure of this formula, one from OQMD in space group Pnma."]}, "run_times": {"this_property": ["HSE06 single point with band energies, 2 runs (10 atoms): 13 s (24 k-points, bands at 1 k-point) and 23 s (50 k-points, bands at 8 k-points) on 16 vCPUs (AMD EPYC).", "HSE06+SOC single point with band energies (10 atoms, 24 k-points, bands at 1 k-point): 4.1 min on 32 vCPUs (AMD EPYC).", "Together these used 2.3 vCPU-hours."]}}